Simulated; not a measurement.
{"formula": "Rb2TiI4F2", "space_group": "C2/m", "property": "effective masses", "method": {"name": "r²SCAN+rVV10 without spin–orbit coupling or phonons, as the bare bands' conductivity masses, averaged over each edge's carriers at 300 K", "program": "The DFT code and BoltzTraP2 26.3.1"}, "notes": ["A carrier's mass is the harmonic mean over directions.", "The distance to the next band is the least at one k-point, among the states within 0.1 eV of the edge.", "Spin–orbit coupling on its heavy atoms can change the masses markedly.", "Values are capped at 50 mₑ. A heavier mass is only rough, and the interpolation's noise can make it far too light.", "Coordinates of k are in the reciprocal axes of the conventional cell."], "caution": "Some of these results are doubtful; see the notes after them.", "values": {"electron_mass_mₑ": 2.5, "electron_masses_by_direction_mₑ": {"along b": 1.1, "at 23° from [101]": 3.7, "at 13° from [10−1]": "over 50"}, "electron_density_of_states_mass_mₑ": 5.1, "effective_density_of_conduction_states_at_300_K_per_cm3": 2.9e+20, "conduction_bottom_at": "zone-boundary point k = (1, 0, −0.5)", "distance_to_the_next_conduction_band_eV": 0.77, "hole_mass_mₑ": 1.2, "hole_masses_by_direction_mₑ": {"along b": 0.58, "at 22° from [101]": 1.2, "at 13° from [10−1]": "over 50"}, "hole_density_of_states_mass_mₑ": 2.9, "effective_density_of_valence_states_at_300_K_per_cm3": 1.2e+20, "valence_top_at": "zone-boundary point k = (0, 0, 0.5)", "distance_to_the_next_valence_band_eV": 0.22}, "structure": {"cell": {"a": 12.287, "b": 8.029, "c": 6.425, "beta": 102.3}, "sites": [["Rb", "4i", 0.3407, 0, 0.1745], ["Ti", "2a", 0, 0, 0], ["I", "8j", 0.104, 0.2452, 0.2802], ["F", "4i", 0.1221, 0, 0.881]], "relaxed_in": "r²SCAN+rVV10", "starting_structure": "a calculated one from the Alexandria database"}, "ground_state": {"method": "r²SCAN+rVV10", "program": "dft", "energy_above_hull_meV_per_atom": 48, "magnetic_order": "none"}, "notes_on_the_results": {"notes": ["Electrons, whose edge lies at the zone-boundary point k = (1, 0, −0.5): 1.05 mₑ along b, 3.71 at 23° from [101] and 660 at 13° from [10−1], with a harmonic mean of 2.46. Their density-of-states mass, with all bands and valleys, is 5.08 mₑ. At the edge's own wavevector, the next band lies 0.91 eV higher. Among the states within 0.1 eV of the edge, that vertical distance falls to about 0.77 eV.", "The gap of these bands, 0.99 eV, is well under HSE06's with spin–orbit coupling, 1.73, so their edges may be other states than the real ones, or have other shapes.", "The remaining notes are on the crystal's structure and ground state.", "The crystal's strongest bonds, judged by their lengths, formed layers before its relaxation, and now form a three-dimensional network.", "At its size, the gap in r²SCAN+rVV10 is typically 20 to 40% too narrow, by our tests, and can be under half the real one."], "on_the_method": {"known_error": "These bands' gap is far from HSE06's, which our tests don't cover, and a light band's mass can then be off by a factor of two or more."}}, "run_times": {"this_property": ["r²SCAN+rVV10 single point with band energies, 5 runs (9 atoms, 30 k-points): from 14 s (bands at 55 k-points) to 57 s (bands at 320 k-points) on 16 vCPUs (Intel Xeon), summing to 2.6 min.", "BoltzTraP2, band interpolation and Boltzmann transport (9 atoms, 4 bands, 550 irreducible k-points): 7 s on 4 vCPUs (AMD EPYC).", "Together these used 42 vCPU-minutes."]}}